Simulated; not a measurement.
{"formula": "CrO2", "space_group": "P4_2/mnm", "property": "sound speeds, the Debye temperature, and rough estimates of the thermal conductivity", "method": {"name": "Christoffel's equation for sound, starting from the crystal as relaxed in LAK", "program": "VASP 6.6.1", "run_in": "LAK", "by_quantity": ["Debye temperature, longitudinal speed of sound, transverse speed of sound: LAK, from the elastic constants"], "in_general": "The elastic constants, from strained cells in the ground state's own method, give the speeds and the Debye temperature. Cahill's model gives the conductivity of a glass, and Slack's formula a rough one for the crystal, with no scattering calculated and the anharmonicity guessed from Poisson's ratio. In our test on 51 measured crystals, with r²SCAN's elastic constants, Slack's was typically off by a factor of 2.6, either way. The ground state's own program gives the stresses. Our own scripts fit the elastic constants to them, and apply the published formulas.", "caveats": ["The ground state's runs didn't search the filling of the open d or f shell, so a state of lower energy, perhaps with a gap, may have been missed."]}, "structure": {"cell": {"a": 4.441, "c": 2.948}, "sites": [["Cr", "2a", 0, 0, 0], ["O", "4f", 0.3026, 0.3026, 0]], "relaxed_in": "LAK", "starting_structure": "a measured one from the Crystallography Open Database"}, "values": {"longitudinal_sound_speed_of_a_polycrystal_in_km/s": 9.06, "shear_sound_speed_of_a_polycrystal_in_km/s": 4.89, "Debye_mean_of_the_sound_speeds_in_km/s": 5.35, "highest_sound_speed_in_any_direction_in_km/s": 10.12, "lowest_sound_speed_in_any_direction_in_km/s": 2.81, "acoustic_impedance_of_a_polycrystal_in_MRayl": 43.5, "Debye_temperature_from_the_elastic_constants_in_K": 746, "least_lattice_thermal_conductivity_at_300_K_by_Cahill's_model_in_W/(m_K)": 1.58, "lattice_thermal_conductivity_at_300_K_by_Slack's_formula_in_W/(m_K)": null}, "notes_on_the_results": {"notes": ["Sound, from the elastic constants by VASP's LAK: in a polycrystal 9.06 km/s lengthwise and 4.89 in shear, from a bulk modulus of 241 GPa, a shear modulus of 115 GPa and a density of 4.80 g/cm³. Its acoustic impedance is 43.5 MRayl.", "The three waves' speeds in km/s are 7.90, 6.90 and 5.26 along a; 10.12, 5.26 and 5.26 along c. Over all directions they range from 2.81 to 10.12.", "Debye temperature: 746 K, from a mean speed of 5.35 km/s, which is over the single crystal's directions and weights the slowest waves most.", "Cahill's model gives 1.58 W/(m K) at 300 K for the conductivity that its lattice would have as a glass, which is roughly the least that it could have.", "In LAK it is a metal, whose electrons carry and scatter heat, so Slack's estimate is left out."]}, "run_times": {"this_calculation": ["The learned potential PET-OMat, finite-difference Hessian to precondition DFT's relaxation, 5 runs (6 atoms): 5 s each on 4 vCPUs (AMD EPYC), summing to 25 s.", "VASP, LAK relaxation in a fixed cell for the elastic constants, 4 runs (6 atoms, 5,175 k-points, spin-polarised): from 8.7 min (3 steps) to 99 min (6 steps) on 32 vCPUs (AMD EPYC), summing to 2.7 h.", "VASP, LAK relaxation in a fixed cell for the elastic constants (6 atoms, 5,175 k-points, spin-polarised, 2 steps): 8.8 min on 16 vCPUs (AMD EPYC).", "Together these used 89 vCPU-hours."]}}